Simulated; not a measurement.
{"fragment": "Ti(HN(CH3)2)(N(CH3)2)(NH2)", "formula": "TiC4H15N3", "face": "TiN(100)", "about": "Part of a network of reactions for the thermal atomic layer deposition of TiN on itself. The slab was cut from the crystal at rev-vdW-DF2's lattice (a = 4.230 Å), and is 6.4 Å thick, with its lowest 50% of atoms held and N and Ti outermost. In rev-vdW-DF2 it had the lowest surface energy of 6 endings with the film's own formula, of 6 low-index faces that aren't polar, each in its smallest cell. In rev-vdW-DF2's tests of this slab with Cl, CO and an adatom, a finer k-mesh than the energies' moved an energy of adsorption by up to 0.03 eV (1.4%), a wider cell (where the site was the same) by 0.010 eV (0.5%), and more held layers by 0.12 eV (6.2%), where the percentages are of those energies' mean size. Its low work function can bring the program's warning of density in the vacuum, but 7.5 Å more vacuum moved the energies of NH₃, NH₂ and Br by under 0.001 eV (0.1% of their binding). Vibrations are taken on a rigid slab, so by the reduced mass the stretch of a bond to one of its N, other than H's, can be a quarter or more too low.", "method": "Plane-wave PAW DFT. rev-vdW-DF2 made the structures and vibrations, from starts that learned potentials proposed, and r²SCAN+rVV10, optB88-vdW and RPBE are single points on those structures. optB88-vdW is close kin to rev-vdW-DF2, so their agreement shows little, and RPBE has no dispersion, so it binds large fragments too weakly. A star marks what is adsorbed. Each fragment is alone in its cell on a clean face, where a film that grows is crowded and rough. Energies are electronic, with no zero-point energy unless they say so. The slab is Ti48N48, with its lowest 48 atoms held, in a cell of 1.07 nm² by 25 Å, with a dipole correction. Its k-mesh is 2×2 shifted for structures and 3×3 for energies, which are extrapolated from a Gaussian smearing of 0.2 eV. Each energy had a search for lower electronic states. rev-vdW-DF2's also tested for a magnet, and the other methods have spin only where it found one. Free molecules and solids were relaxed in rev-vdW-DF2 too, in cells and meshes of their own, and each method has one cutoff for them and the slab. Atoms count as bonded within 1.22 times the sum of their covalent radii plus 0.1 Å, and hollows of different stacking aren't told apart. Wavenumbers are with the slab held still, so by the reduced mass the stretch of a bond to one of its atoms is too low, by up to about half where that atom is much the lighter.", "search": "The learned potential PET-MAD relaxed 112 starts, which were made by docking it at random sites. It then tried 96 changes to the lowest. Another learned potential relaxed 144 more starts. DFT relaxed 3 of the proposed structures.", "known_errors": ["Against 9 binding energies of H, O and small molecules on Ru, Rh and Ir, derived from measurements, the mean absolute error was 0.33 eV (29% of the mean size) in rev-vdW-DF2, 0.49 (43%) in r²SCAN+rVV10, 0.33 (29%) in optB88-vdW and 0.29 (25%) in RPBE. In rev-vdW-DF2, all of them were too strong. RPBE's error is mostly that of NH₃ and two alkanes, which it binds too weakly or not at all. In rev-vdW-DF2, 7 differences between them of over 0.2 eV (0.61 on average) were 25% off, and 100% had the right sign. So rev-vdW-DF2 missed our pass mark (0.2 eV and 25%, with differences under 50% off and 85% right in sign). Trends between faces are barely tested. No measured case had a halogen, a precursor or a large ligand, or was on Mo or a compound.", "In all 26 whole reactions that were checked against tabulated enthalpies (of metal halides, carbonyls and RuO₄), all four methods put the way from the gaseous precursor to the film too far uphill, by a mean 1.6 to 1.9 eV a molecule (47% to 57% of the mean size). Their spread doesn't show this error, and how it's shared among the steps is unknown.", "A random 75 early fragments were searched again, about three times as hard and from another seed. In rev-vdW-DF2 that found a state over 0.1 eV lower (3% of a mean formation energy) in 6 of them, by at most 0.8 eV. The larger ones among them had had about 50 to 65 starts on PET-MAD, where later ones have 112."], "formation_energy_eV": {"reaction": "Ti(solid) + 4 CH4(g) + 3 NH3(g) → Ti(HN(CH3)2)(N(CH3)2)(NH2)* + 5 H2(g)", "rev-vdW-DF2": 0.83, "r²SCAN+rVV10": 0.9, "optB88-vdW": 0.45, "RPBE": 3.68, "range": "3.23 eV, 220% of their mean size (0.45 eV without RPBE)", "signs": "agree"}, "in_rev-vdW-DF2": {"bonded": "Ti to 1 N and 4 Ti; N to 1 Ti (×2)", "bonds_to_the_slab_Å": {"Ti1–N(s)": [1.92], "Ti1–Ti(s)": [2.77, 2.92, 2.96, 3.23], "N16–Ti(s)": [2.31], "N21–Ti(s)": [2.23]}, "own_bonds_Å": {"Ti1–N6": 2.29, "C2–N6": 1.48, "N6–C8": 1.47, "Ti1–N16": 2.1, "C12–N16": 1.46, "N16–C17": 1.46, "Ti1–N21": 2.06}, "bader_charge_e": 0.1, "bader_charges_e": {"Ti1": 1.39, "C2": 0.3, "N6": -1.01, "C8": 0.31, "C12": 0.3, "N16": -1.17, "C17": 0.32, "N21": -1.27}, "work_function_eV": {"clean": 3.17, "with_it": 2.19}, "d_band_centre_of_the_bonded_atoms_when_clean_eV": 0.79, "largest_move_of_a_slab_atom_Å": 0.14, "wavenumbers_cm-1": "60 68 75 92 104 137 144 153 172 189 198 223 234 244 263 285 308 322 342 370 391 413 463 490 512 578 599 864 909 947 996 1024 1049 1062 1105 1106 1110 1178 1198 1226 1362 1382 1387 1397 1407 1413 1428 1432 1438 1444 1448 1454 1461 1468 2795 2809 2840 2846 2899 2911 2962 2985 2991 2998 3019 3025 3338 3361 3431", "structure_Å": "Ti1 0.00 0.00 1.91; C2 0.30 -0.59 4.93; H3 1.17 0.07 4.96; H4 -0.61 0.02 4.92; H5 0.30 -1.22 5.83; N6 0.36 -1.40 3.69; H7 -0.48 -1.99 3.65; C8 1.53 -2.29 3.67; H9 1.57 -2.92 4.58; H10 2.45 -1.69 3.61; H11 1.47 -2.93 2.77; C12 -2.67 -1.31 2.83; H13 -2.59 -1.35 3.94; H14 -2.20 -2.21 2.40; H15 -3.75 -1.36 2.60; N16 -2.07 -0.10 2.28; C17 -2.73 1.05 2.90; H18 -3.81 1.07 2.66; H19 -2.28 1.99 2.56; H20 -2.65 1.01 4.01; N21 1.88 0.79 2.19; H22 1.99 1.78 2.46; H23 2.63 0.26 2.66; Ti(s) -2.17 -0.10 -0.03; Ti(s) -0.46 2.47 -0.11; Ti(s) 2.11 0.75 -0.03; Ti(s) 0.41 -1.86 -0.10; N(s) -0.04 0.30 0.01"}, "run_times": ["a search for a fragment's poses with the learned potential PET-MAD (119 atoms): 654 s on 16 vCPUs (AMD EPYC).", "relaxations with a learned potential, and not DFT (119 atoms): 33 s on one shared H100.", "rev-vdW-DF2 relaxation of a slab, 4 runs (96 to 119 atoms): 72 to 471 s each on 16 vCPUs (AMD EPYC, Intel Xeon).", "rev-vdW-DF2 single point on a slab, with a search for lower electronic states, 3 runs (96 to 119 atoms): 53 to 486 s each on 16 vCPUs (AMD EPYC, Intel Xeon).", "r²SCAN+rVV10 single point on a slab, with a search for lower electronic states, 2 runs (96 to 119 atoms): 141 to 636 s each on 16 vCPUs (AMD EPYC, Intel Xeon).", "optB88-vdW single point on a slab, with a search for lower electronic states, 2 runs (96 to 119 atoms): 53 to 102 s each on 16 vCPUs (AMD EPYC, Intel Xeon).", "RPBE single point on a slab, with a search for lower electronic states, 2 runs (96 to 119 atoms): 125 to 146 s each on 16 vCPUs (Intel Xeon).", "rev-vdW-DF2 force constants of an adsorbate by finite differences in the DFT code, 4 runs (119 atoms): 630 to 1,277 s each on 16 vCPUs (AMD EPYC, Intel Xeon)."]}